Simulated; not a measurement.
{"formula": "Sc2NiSi2", "space_group": "C2/m", "property": "band gap", "method": {"name": "HSE06, without phonons or spin–orbit coupling", "program": "dft", "known_error": "In our tests HSE06 closed several narrow gaps, of up to 0.3 eV, and an optical one of 0.75 eV. A zero can also be false where the real crystal has a lower symmetry."}, "notes": ["The remaining notes are on the crystal's structure and ground state.", "r²SCAN can give a metal moments that are too large, or that the real one lacks, and can choose the wrong order."], "values": {"band_gap_eV": 0.0, "sizes_of_the_largest_moments_within_atomic_spheres_μB": {"Sc": 0.2}}, "structure": {"cell": {"a": 9.726, "b": 3.98, "c": 9.439, "beta": 118.14}, "sites": [["Sc", "4i", 0.0023, 0, 0.3266], ["Sc", "4i", 0.1856, 0, 0.1025], ["Ni", "4i", 0.2749, 0, 0.64], ["Si", "4i", 0.3555, 0, 0.4351], ["Si", "4i", 0.4873, 0, 0.122]], "relaxed_in": "r²SCAN", "starting_structure": "a calculated one from the Alexandria database"}, "ground_state": {"method": "r²SCAN", "program": "dft", "energy_above_hull_meV_per_atom": 3, "band_gap_eV": 0.0, "magnetic_order": "ferromagnetic"}, "notes_on_the_results": {"notes": ["Neither spin has a gap at the Fermi level in HSE06."]}, "run_times": {"this_property": ["HSE06 single point with band energies (10 atoms, 120 k-points, bands at 14 k-points, spin-polarised): 11 min on 16 vCPUs (AMD EPYC)."]}}